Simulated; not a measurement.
{"formula": "LiAg5Br8", "space_group": "I-4", "property": "optical response and colour of a metal", "method": {"name": "r²SCAN+rVV10", "program": "dft", "known_error": "In our tests on 21 metals, its reflectance near 633 nm missed the measured one by 4 percentage points in the median, but by 19 to 28 in copper, TiN and AuAl₂, and in an earlier test by 38 in VN."}, "notes": ["The spectrum is that of independent particles, without local fields or spin–orbit coupling. The free electrons' damping isn't calculated, but taken as 0.1 eV. The transitions between bands are smeared by 0.1 eV, and their lifetimes, which would smooth peaks and dips, are left out.", "A reflectance is a flat surface's at normal incidence, and the colour is that of its mirror reflection in daylight. They and ε are means over polarisations. The film is free-standing and has that mean ε, and the sunlight is AM1.5G. The sphere is far smaller than the wavelength, and a value for a range is a mean over photon energy. The dip is the lowest clear local minimum from 390 to 750 nm, and its place is only rough.", "r²SCAN+rVV10 puts the filled d bands of Ag too high, so any transitions from them begin too low, in a true metal by some tenths of an eV.", "The lowest plasmon is taken as the first energy at which ε₁ rises through zero with an ε₂ under 2, or under 5 if that zero is sharp. The strongest peak of energy loss can lie far higher."], "caution": "The crystal's structure or ground state is in some doubt; see the notes after the results.", "values": {"unscreened_plasma_energy_of_free_electrons_eV": 1.96, "least_unscreened_plasma_energy_over_polarisations_eV": 1.23, "polarisation_of_plasmon_and_onset": "across c", "lowest_plasmon_eV": 1.6, "interband_onset_eV": null, "width_of_clear_window_above_plasmon_eV": 0.0, "reflectance_percent": {"450 nm": 8, "550 nm": 7, "633 nm": 4, "650 nm": 4}, "permittivity_at_633_nm": {"ε1": 1.8, "ε2": 0.76}, "dip_in_reflectance": {"wavelength_nm": 650, "reflectance_percent": 4}, "interband_ε2": {"0.5 eV": 12, "0.75 eV": 6.2, "1 eV": 3.5, "1.25 eV": 3.0, "1.5 eV": 2.0, "2 eV": 0.65, "3 eV": 0.38, "5 eV": 3.4}, "colour_CIELAB": {"L*": 30, "a*": -7, "b*": -8, "C*": 11}, "sunlight_absorbed_by_an_opaque_piece_percent": 76, "daylight_through_a_10_nm_film_percent": 92, "width_of_hyperbolic_range_eV": 0.0, "absorption_of_a_small_sphere_in_water_um2_per_um3": {"400 to 700 nm": 4.4, "700 to 1350 nm": 22}, "mean_interband_ε2_from_800_to_2500_nm": 4.8}, "structure": {"cell": {"a": 9.167, "c": 8.322}, "sites": [["Li", "2a", 0, 0, 0], ["Ag", "2c", 0, 0.5, 0.25], ["Ag", "8g", 0.2268, 0.2501, 0.6301], ["Br", "8g", 0.042, 0.2271, 0.365], ["Br", "8g", 0.0403, 0.2628, 0.8952]], "relaxed_in": "r²SCAN+rVV10", "starting_structure": "a calculated one from the Alexandria database"}, "ground_state": {"method": "r²SCAN+rVV10", "program": "dft", "energy_above_hull_meV_per_atom": 22, "magnetic_order": "none"}, "notes_on_the_results": {"notes": ["The free electrons' plasma energy is 1.96 eV (2.2 across c and 1.2 along c). The plasmon is given for light polarised across c, where the crystal conducts best. With the transitions between bands, the lowest plasmon lies at 1.60 eV, where that polarisation's ε₁ rises through zero and ε₂, with the free electrons' part, is 1.3. By axis, the lowest plasmons are: 1.60 eV across c and none under 8 eV (a zero at 0.73 eV is too damped) along c.", "Up to 8 eV, the mean ε₂ of the transitions between bands has a local peak of 0.80 at 2.5 eV. For light polarised across c, the ε₂ of the transitions between bands is already over 1 at 0.3 eV, the lowest energy that is looked at, so no onset is given. But it falls under 1 higher up. Counting only energies below 5 eV, it stays there longest from 1.69 eV, and that stretch ends at 4.08 eV. It is over 1 at the plasmon, so no clear window, in which it would stay under 1, opens there.", "At 633 nm, depending on the polarisation, it reflects 2% across c and 6% along c, a contrast of 4 points.", "Between 0.5 and 5 eV, a small sphere of it in water absorbs with its most prominent peak at 1.13 eV, where its cross-section for each volume is 34 μm² per μm³ and ε is −3.4 + 2.6i for the polarisation that absorbs most. The sphere's plasmon needs ε₁ near −3.5 and a small ε₂.", "From 0.73 eV to 1.59 eV, ε₁ is negative for one polarisation and positive for another. But to count as hyperbolic it has to be larger in size than ε₂ in both, and no such range is 0.05 eV wide. Within that stretch it comes nearest at 1.20 eV, where ε is −2.4 + 2.7i across c and 3.3 + 3.8i along c.", "The remaining notes are on the crystal's structure and ground state.", "The ground state's Fermi level lies about 0.3 eV below a gap of about 2.1 eV, with 2 holes between them for every 14 atoms.", "By the formula's charges, there are holes on its Ag or its anions, which r²SCAN+rVV10 may spread too far. So the real crystal may have moments or a gap, as most other salts with such holes do in our calculations."]}, "run_times": {"this_property": ["r²SCAN+rVV10 single point with independent-particle optics (14 atoms, 192 k-points, 175 bands, k·p interpolation between the k-points): 52 s on 16 vCPUs (Intel Xeon)."]}}